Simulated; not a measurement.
{"formula": "NiRh4Pt7", "space_group": "P-3m1", "property": "a calculation that gave no result", "of": {"calculation": "a calculation of field gradients", "settings": {"element": "Pt", "spin_orbit": false}}, "method": {"name": "a calculation of field gradients, for the crystal as relaxed in r²SCAN", "program": "dft"}, "notes": ["The remaining notes are on the crystal's structure and ground state.", "The magnetic orders were compared without spin–orbit coupling, which is strong on Rh, and can change which is lowest.", "r²SCAN can give a metal moments that are too large, or that the real one lacks, and can choose the wrong order."], "caution": "The crystal's structure or ground state is in some doubt; see the notes after the results.", "structure": {"cell": {"a": 2.743, "c": 26.751}, "sites": [["Ni", "1a", 0, 0, 0], ["Rh", "2d", "1/3", "2/3", 0.163], ["Rh", "2d", "1/3", "2/3", 0.4173], ["Pt", "1b", 0, 0, 0.5], ["Pt", "2c", 0, 0, 0.2461], ["Pt", "2d", "1/3", "2/3", 0.6662], ["Pt", "2d", "1/3", "2/3", 0.9224]], "relaxed_in": "r²SCAN", "starting_structure": "a calculated one from the Alexandria database"}, "ground_state": {"method": "r²SCAN", "program": "dft", "energy_above_hull_meV_per_atom": 33, "magnetic_order": "ferromagnetic", "kind_of_order_is_decided_in_this_method": false}, "notes_on_the_results": {"notes": ["The electrons settled in another state when they were calculated again.", "The remaining notes are on the crystal's structure and ground state.", "The magnetic order is undecided, since the lowest states are too close to rank with confidence."]}, "run_times": {"this_calculation": ["r²SCAN single point with electric field gradients, with its SCF unconverged, 6 runs (12 atoms, 1,152 k-points, spin-polarised, 800 eV cutoff): 7.7 to 42 min each on 16 vCPUs, summing to 2.7 h.", "r²SCAN single point with electric field gradients, 3 runs (12 atoms, 1,152 k-points, spin-polarised, 800 eV cutoff): 32 to 40 min each on 32 vCPUs (Intel Xeon), summing to 1.8 h.", "Together these used 101 vCPU-hours."]}}